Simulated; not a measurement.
{"formula": "Ti9NbZn2", "space_group": "P4/mmm", "property": "relaxed structure and formation energy", "method": {"name": "r²SCAN", "program": "dft", "known_error": "On alloys and other crystals with few anions or none in our tests, it missed measured formation enthalpies by 0.05 eV per atom and volumes by 1.5% on average. Its competing phases and elements may have used any of our builds. Put on one zero, their energies agreed within 0.13 meV per atom in nine of ten, but about one magnetic run in fifty ended in another state."}, "notes": ["A learned potential took the relaxation's first steps, and DFT finished it. No distortion of lower symmetry was looked for, except any that an order of spins or orbitals brings, so the crystal may be unstable against one.", "The hull is built from a list of measured and predicted phases of these elements, in the same method. Most of those were relaxed by a learned potential and then loosely by DFT, which in a few left the potential's cell as it was.", "In our tests the cohesive energies of 22 transition metals missed by 0.4 eV per atom on average, and a compound carries its elements' errors in proportion.", "The states at the Fermi level are averaged over about 0.1 eV.", "A label such as Ti1 counts that element's sites, in the structure's order.", "The formation energy is relative to ω-Ti (lower in r²SCAN than its usual form), bcc Nb and hcp Zn.", "Our list of phases has no other structure of this formula, so none was compared.", "r²SCAN can give a metal moments that are too large, or that the real one lacks, and can choose the wrong order."], "values": {"formation_energy_eV_per_atom": -0.036, "energy_above_hull_meV_per_atom": 54, "cohesive_energy_eV_per_atom": 4.33, "band_gap_eV": 0.0, "states_at_fermi_level_per_eV_per_atom": 1.1, "unenhanced_sommerfeld_coefficient_mJ_per_K2_per_mol_of_atoms": 2.59, "density_g_per_cm3": 5.43, "volume_Å3_per_atom": 16.69, "magnetic_order": "antiferromagnetic", "kind_of_order_is_decided_in_this_method": true, "net_moment_μB_per_formula_unit": 0.0, "dimensions_of_bonding": 3, "is_polar": false, "nearest_neighbours_Å": {"Ti–Ti": 2.82, "Ti–Zn": 2.84, "Ti–Nb": 2.86}, "neighbours": {"Ti1": "4 Nb at 2.86 Å and 8 Ti at 2.92 Å [cuboctahedron]", "Ti2": "8 Ti (4 at 2.82 and 4 at 2.86 Å) and 4 Zn at 2.84 Å [cuboctahedron]", "Ti3": "8 Ti (4 at 2.82 and 4 at 2.89 Å) and 4 Zn at 2.86 Å [cuboctahedron]", "Ti4": "8 Ti (4 at 2.86, 2 at 2.89 and 2 at 2.92 Å), 2 Zn at 2.87 Å and 2 Nb at 2.92 Å [cuboctahedron]", "Nb": "12 Ti (4 at 2.86 and 8 at 2.92 Å) [cuboctahedron]", "Zn": "12 Ti (4 at 2.84, 4 at 2.86 and 4 at 2.87 Å) [cuboctahedron]"}, "shortest_distances_of_other_pairs_Å": {"Zn–Zn": 3.98}, "lowest_mixture_of_other_formulas": [{"formula": "Ti2Zn", "space_group": "I4/mmm", "share_of_atoms": 0.5, "formation_energy_eV_per_atom": -0.18, "structure_is_from": "the Materials Project"}, {"formula": "Ti", "share_of_atoms": 0.417}, {"formula": "Nb", "share_of_atoms": 0.083}], "energy_above_that_mixture_meV_per_atom": 54}, "structure": {"cell": {"a": 4.039, "c": 12.275}, "sites": [["Ti", "1a", 0, 0, 0], ["Ti", "2e", 0, 0.5, 0.5], ["Ti", "2g", 0, 0, 0.3401], ["Ti", "4i", 0, 0.5, 0.1713], ["Nb", "1c", 0.5, 0.5, 0], ["Zn", "2h", 0.5, 0.5, 0.3378]], "relaxed_in": "r²SCAN", "before_relaxation": {"source": "a calculated one from the Alexandria database", "space_group": "P4/mmm", "cell": {"a": 4.034, "c": 12.307}, "sites": [["Ti", "1a", 0, 0, 0], ["Ti", "2e", 0, 0.5, 0.5], ["Ti", "2g", 0, 0, 0.3399], ["Ti", "4i", 0, 0.5, 0.1722], ["Nb", "1c", 0.5, 0.5, 0], ["Zn", "2h", 0.5, 0.5, 0.3375]]}}, "run_times": {"relaxation_and_ground_state": ["The learned potential PET-MAD, first guess at the structure, which DFT may not use (12 atoms): 11 s on 4 vCPUs (Intel Xeon).", "r²SCAN single point, 7 runs (12 atoms): from 11 s (144 k-points, light settings) to 73 s (144 k-points, spin-polarised, light settings) on 4 vCPUs (AMD EPYC), summing to 4.1 min.", "r²SCAN single point, 9 runs (spin-polarised): from 18 s (12 atoms, 432 k-points) to 80 s (24 atoms, 72 k-points, light settings) on 16 vCPUs (AMD EPYC), summing to 5.6 min.", "r²SCAN relaxation, 4 runs (spin-polarised): from 28 s (12 atoms, 196 k-points, 9 steps) to 81 s (24 atoms, 243 k-points, 5 steps) on 16 vCPUs (AMD EPYC), summing to 3.2 min.", "r²SCAN single point, 2 runs (24 atoms, 72 k-points, spin-polarised, light settings): 69 s to 2.1 min each on 16 vCPUs (AMD EPYC).", "r²SCAN single point with band energies (24 atoms, 243 k-points, bands at 60 k-points, spin-polarised): 57 s on 16 vCPUs (AMD EPYC).", "Together these used 3.8 vCPU-hours."]}}